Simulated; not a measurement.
{"formula": "Nb2CrIr9", "space_group": "P4/mmm", "property": "plasma frequency and Fermi velocity", "method": {"name": "r²SCAN", "program": "The DFT code and BoltzTraP2 26.3.1", "known_error": "In our tests on 28 metals, its plasma frequencies missed the measured ones by 13% in the median and were mostly too high, most of all in the magnets Fe and FeSn, at 1.7 and 2.6 times the measured."}, "notes": ["BoltzTraP2 interpolated the bands from 1836 irreducible k-points. The sums over the Fermi surface are at 300 K, without spin–orbit coupling. The plasma frequency is Drude's, unscreened. All electrons are taken to have one mean free path λ, which isn't calculated. Correlations that make electrons heavier are left out.", "These are the figures of the magnetic order that is given, and can change much with that order.", "The remaining notes are on the crystal's structure and ground state.", "r²SCAN puts the magnetic metals Cr, Fe and Co too low in energy beside many of their compounds, so one that has been made can seem unstable, most of all where that element is among its competing phases.", "r²SCAN can give a metal moments that are too large, or that the real one lacks, and can choose the wrong order."], "caution": "The crystal's structure or ground state is in some doubt; see the notes after the results.", "values": {"plasma_frequency_eV": 4.94, "rms_fermi_velocity_1e5_m_per_s": 5.12, "resistivity_times_mean_free_path_1e-16_ohm_m2": 11.6, "lowest_plasma_frequency_eV": 4.31, "highest_plasma_frequency_eV": 5.22, "resistivity_times_mean_free_path_along_best_axis_1e-16_ohm_m2": 10.5, "resistivity_times_mean_free_path_along_worst_axis_1e-16_ohm_m2": 14.9, "spin_polarisation_of_current_percent": -8}, "structure": {"cell": {"a": 3.873, "c": 11.603}, "sites": [["Nb", "2g", 0, 0, 0.3299], ["Cr", "1a", 0, 0, 0], ["Ir", "1c", 0.5, 0.5, 0], ["Ir", "2e", 0, 0.5, 0.5], ["Ir", "2h", 0.5, 0.5, 0.332], ["Ir", "4i", 0, 0.5, 0.1628]], "relaxed_in": "r²SCAN", "starting_structure": "a calculated one from the Alexandria database"}, "ground_state": {"method": "r²SCAN", "program": "dft", "energy_above_hull_meV_per_atom": 28, "magnetic_order": "ferromagnetic", "kind_of_order_is_decided_in_this_method": false}, "notes_on_the_results": {"notes": ["The plasma frequency is 5.22 eV in the ab plane and 4.31 along c, with a root mean square of 4.94.", "The resistivity times λ is 10.5 × 10⁻¹⁶ Ω m² in the ab plane and 14.9 along c, with a harmonic mean of 11.6.", "The mean plasma frequency is 3.35 eV for the majority spin and 3.63 eV for the minority spin, which add in squares. In these sums the two spins have 0.35 and 0.17 states per eV and atom, with root-mean-square velocities of 4.22 and 6.62 × 10⁵ m/s. With one relaxation time, the current's spin polarisation is 8%, in favour of the minority spin.", "The remaining notes are on the crystal's structure and ground state.", "The magnetic order is undecided, since the lowest states are too close to rank with confidence."]}, "run_times": {"this_property": ["r²SCAN single point with band energies, 14 runs (12 atoms, 648 k-points, spin-polarised): from 22 s (bands at 367 k-points) to 84 s (bands at 320 k-points) on 16 vCPUs, summing to 12 min.", "BoltzTraP2, band interpolation and Boltzmann transport, 5 runs (12 atoms): from 10 s (28 bands, 56 irreducible k-points) to 38 s (29 bands, 1,836 irreducible k-points) on 4 vCPUs (AMD EPYC), summing to 85 s.", "Together these used 3.3 vCPU-hours."]}}